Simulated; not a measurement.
{"formula": "Li2Ag2ZnF6", "space_group": "C2/m", "property": "refractive index and optical absorption", "method": {"name": "r²SCAN by independent particles, moved to HSE06's gap, without excitons, local fields, phonons or spin–orbit coupling", "program": "dft", "known_error": "In our tests on 54 crystals with direct gaps over 1.2 eV, it missed the refractive index measured below the gap by 3% on average, while Abbe numbers were about a quarter too high, and absorption near the edge was often only half the measured."}, "notes": ["The onsets share the error of HSE06's gap. In our tests on 80 compounds of Cu or Ag, HSE06 missed the measured gap by 0.35 eV on average, and was usually too narrow.", "The remaining notes are on the crystal's structure and ground state.", "r²SCAN puts Cu's and Ag's filled d levels too high, so such a compound's gap is typically 1 to 2 eV too narrow, and can close."], "caution": "Some of these results are doubtful; see the notes after them.", "structure": {"cell": {"a": 5.154, "b": 8.856, "c": 6.063, "beta": 107.94}, "sites": [["Li", "4g", 0, 0.3354, 0], ["Ag", "4h", 0, 0.1709, 0.5], ["Zn", "2a", 0, 0, 0], ["F", "4i", 0.2624, 0, 0.8131], ["F", "8j", 0.2285, 0.1698, 0.1877]], "relaxed_in": "r²SCAN", "starting_structure": "a calculated one from the Alexandria database"}, "values": {"refractive_index_at_long_wavelengths": 1.6, "electronic_permittivity": 2.56, "refractive_index_at_589_nm": 1.62, "birefringence_at_long_wavelengths": 0.005, "birefringence_at_589_nm": 0.005, "abbe_number": 47, "onset_of_direct_absorption_at_1_per_μm_eV": 4.68, "onset_above_band_gap_eV": 0.87, "onset_of_direct_absorption_at_10_per_μm_eV": 6.05, "direct_absorption_at_589_nm_per_μm": 0, "efficiency_of_an_ideal_solar_cell_0.5_μm_thick_by_direct_absorption_percent": 0.0}, "ground_state": {"method": "r²SCAN", "program": "dft", "energy_above_hull_meV_per_atom": 30, "magnetic_order": "none"}, "notes_on_the_results": {"notes": ["Every transition is moved up by 1.53 eV, which makes the least direct gap 3.99 eV, as in HSE06. The band gap in HSE06 is 3.81 eV, and without phonons nothing is absorbed between the two.", "The transition across r²SCAN's least direct gap, at Γ, is forbidden or nearly so: its Kane energy 2|p|²/m is under 0.01 eV. The first transition at that point whose mean Kane energy is 1 eV or more lies 2.26 eV higher.", "Direct absorption that is under 1 per μm, but can still matter in a thick piece, begins at the least direct gap of 3.99 eV.", "Some polarisation reaches 1 per μm at 4.52 eV, and at 4.89 eV all of them do, a spread of 0.37 eV. The first polarisation lies at 48° from c and the last at 16° from a, 77° apart.", "Up to 11 eV, the mean ε₂, smoothed by 0.1 eV, has peaks of 1.5 at 7.2 eV and 1.8 at 8.5 eV.", "Spin–orbit coupling, which is left out, narrows the band gap by 0.05 eV, and may move the onsets by as much."]}, "run_times": {"this_property": ["HSE06 single point with band energies (11 atoms, 63 k-points, bands at 5 k-points): 14 s on 16 vCPUs (Intel Xeon).", "r²SCAN single point with independent-particle optics (11 atoms, 135 k-points, 80 bands, k·p interpolation between the k-points): 60 s on 4 vCPUs (Intel Xeon).", "r²SCAN single point with independent-particle optics (11 atoms, 135 k-points, 1 k-point for the optics, 16 empty bands): 30 s on 4 vCPUs (Intel Xeon).", "Together these used 9.7 vCPU-minutes."]}}